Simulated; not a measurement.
{"formula": "C2H9GeNO", "space_group": "Pnma", "property": "electric field gradients and quadrupole couplings", "method": {"name": "r²SCAN+rVV10", "program": "dft", "known_error": "In our tests on 74 crystals, 83 quadrupole couplings of various elements lay typically 10% from the measured ones, and within 25% four times in five, though small ones can be far off."}, "notes": ["The gradients are for atoms at rest. Vzz is the tensor's principal value of largest size. A coupling is the size of eQVzz/h, for the isotope's tabulated quadrupole moment Q (Stone, IAEA, INDC(NDS)-0833, 2021). A site's number counts its element's sites in the structure's order.", "Our tests had no ²H, and no ¹⁴N in a molecule. Where water or a CH₃, NH₃ or NH₄ group turns, a measured coupling is an average, and can be far smaller.", "The remaining notes are on the crystal's structure and ground state.", "In a crystal of molecules, the gap in r²SCAN+rVV10 was typically 35 to 45% narrower than by G₀W₀ in our tests."], "structure": {"cell": {"a": 7.913, "b": 9.465, "c": 6.941}, "sites": [["N", "4c", 0.244, 0.25, 0.1089], ["H", "4c", 0.1302, 0.25, 0.5773], ["H", "8d", 0.0123, 0.6152, 0.1448], ["H", "8d", 0.0414, 0.6198, 0.661], ["H", "8d", 0.2013, 0.6202, 0.8411], ["H", "8d", 0.2379, 0.5309, 0.6204], ["Ge", "4c", 0.0725, 0.25, 0.7863], ["C", "8d", 0.1784, 0.6231, 0.686], ["O", "4c", 0.2796, 0.25, 0.9034]], "relaxed_in": "r²SCAN+rVV10", "starting_structure": "a measured one from the Crystallography Open Database"}, "values": {"sites": {"N": {"Vzz_1e21_V_per_m2": -14.1, "asymmetry": 0.71, "Vzz_axis": "along a", "isotope": "14N", "quadrupole_coupling_size_MHz": 6.99, "highest_NQR_line_MHz": 6.49}, "H1": {"Vzz_1e21_V_per_m2": 1.32, "asymmetry": 0.02, "isotope": "2H", "quadrupole_coupling_size_MHz": 0.091, "highest_NQR_line_MHz": 0.069}, "H2": {"Vzz_1e21_V_per_m2": 1.33, "asymmetry": 0.02, "isotope": "2H", "quadrupole_coupling_size_MHz": 0.092, "highest_NQR_line_MHz": 0.069}, "H3": {"Vzz_1e21_V_per_m2": 2.66, "asymmetry": 0.07, "isotope": "2H", "quadrupole_coupling_size_MHz": 0.184, "highest_NQR_line_MHz": 0.141}, "H4": {"Vzz_1e21_V_per_m2": 2.78, "asymmetry": 0.06, "isotope": "2H", "quadrupole_coupling_size_MHz": 0.192, "highest_NQR_line_MHz": 0.147}, "H5": {"Vzz_1e21_V_per_m2": 2.8, "asymmetry": 0.07, "isotope": "2H", "quadrupole_coupling_size_MHz": 0.193, "highest_NQR_line_MHz": 0.148}, "Ge": {"Vzz_1e21_V_per_m2": 19.4, "asymmetry": 0.06, "isotope": "73Ge", "quadrupole_coupling_size_MHz": 92.1, "highest_NQR_line_MHz": 15.3}, "C": {"Vzz_1e21_V_per_m2": 2.28, "asymmetry": 0.05}, "O": {"Vzz_1e21_V_per_m2": 21.1, "asymmetry": 0.72, "isotope": "17O", "quadrupole_coupling_size_MHz": 13.0, "highest_NQR_line_MHz": 3.61}}}, "ground_state": {"method": "r²SCAN+rVV10", "program": "dft", "energy_above_hull_meV_per_atom": 333, "magnetic_order": "none"}, "notes_on_the_results": {"notes": ["By Löwdin's projections, N's p orbital along the axis of Vzz holds 1.66 electrons, and the two across it 1.01 each on average. These counts move charge from anions to cations, so they compare only between sites with like neighbours, and to about 0.03 electron. In our tests such counts followed large changes of a gradient, but not always those of about 10%.", "The remaining notes are on the crystal's structure and ground state.", "Its volume ends 7% smaller than in the measured structure from which it began. The calculation leaves out thermal and zero-point expansion."]}, "run_times": {"this_property": ["r²SCAN+rVV10 single point with electric field gradients (56 atoms, 72 k-points): 10 s on 16 vCPUs (AMD EPYC).", "r²SCAN+rVV10 single point (56 atoms, 72 k-points): 21 s on 16 vCPUs (AMD EPYC).", "Together these used 8.3 vCPU-minutes."]}}